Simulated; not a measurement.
{"formula": "CsBe2SbCl8", "space_group": "R-3", "property": "refractive index and optical absorption", "method": {"name": "r²SCAN with spin–orbit coupling, by independent particles, with the shift that would give HSE06's gap without the coupling, and without excitons, local fields or phonons", "program": "dft", "known_error": "In our tests it missed 15 measured gaps of compounds of Tl, Pb or Bi by 0.4 eV on average, mostly too low, and eight refractive indices were 4% too high."}, "notes": ["Each transition is smeared by 0.1 eV, which limits how well an onset is placed.", "The onsets rest on HSE06's gap, which is too narrow in such halides, and leave out excitons, which lower a real edge and so take back part of that error. In our tests on five, that gap lay from 1.5 eV under the measured edge of absorption to 0.3 above it.", "The remaining notes are on the crystal's structure and ground state.", "The gap of a halide in r²SCAN+rVV10 is typically 25 to 35% too narrow, by our tests.", "With spin–orbit coupling a gap in r²SCAN+rVV10 is usually too narrow, so it needn't be nearer the real one than the gap without."], "caution": "The crystal's structure or ground state is in some doubt; see the notes after the results.", "structure": {"cell": {"a": 6.169, "c": 27.518}, "sites": [["Cs", "3a", 0, 0, 0], ["Be", "6c", 0, 0, 0.2495], ["Sb", "3b", 0, 0, 0.5], ["Cl", "6c", 0, 0, 0.3198], ["Cl", "18f", 0.0113, 0.3202, 0.7766]], "relaxed_in": "r²SCAN+rVV10", "starting_structure": "a calculated one from the Alexandria database"}, "values": {"refractive_index_at_long_wavelengths": 1.92, "electronic_permittivity": 3.69, "refractive_index_at_589_nm": 1.99, "refractive_index_at_589_nm_by_polarisation": {"across c": 1.98, "along c": 2.0}, "birefringence_at_long_wavelengths": 0.015, "birefringence_at_589_nm": 0.018, "abbe_number": 17, "onset_of_direct_absorption_at_1_per_μm_eV": 4.04, "onset_above_band_gap_eV": 0.12, "onset_of_direct_absorption_at_10_per_μm_eV": 4.04, "direct_absorption_at_589_nm_per_μm": 0, "efficiency_of_an_ideal_solar_cell_0.5_μm_thick_by_direct_absorption_percent": 0.0}, "ground_state": {"method": "r²SCAN+rVV10", "program": "dft", "energy_above_hull_meV_per_atom": 47, "magnetic_order": "none"}, "notes_on_the_results": {"notes": ["Every transition is moved up by 0.61 eV, which without the coupling would make the least direct gap 4.33 eV, as in HSE06. The coupling narrows r²SCAN's least direct gap by 0.29 eV, to 3.43 eV, which the shift makes 4.04 eV. It narrows r²SCAN's band gap by 0.32 eV, and the same change turns the 4.25 eV in HSE06 into 3.92 eV.", "Up to 11 eV, the mean ε₂, smoothed by 0.1 eV, has 5 peaks, of which the lowest in energy and the most prominent are 3.1 at 4.1 eV, 5.1 at 4.8 eV, 3.2 at 6.3 eV and 1.6 at 7.5 eV.", "Without the coupling, by the same functional and shift, absorption would reach 1 per μm at 4.33 eV, which is 0.08 eV above its band gap of 4.25 eV; the index at 589 nm would be 1.98; the Abbe number would be 18.5; a film's efficiency would be 0.0%.", "The remaining notes are on the crystal's structure and ground state.", "The crystal's relaxation moved far from the starting structure."]}, "run_times": {"this_property": ["r²SCAN single point, 2 runs (12 atoms): 7 s (32 k-points) and 20 s (196 k-points) on 4 vCPUs (Intel Xeon).", "r²SCAN single point with band energies, 3 runs (12 atoms, 32 k-points): from 17 s (bands at 38 k-points) to 20 s (bands at 30 k-points) on 4 vCPUs (Intel Xeon), summing to 57 s.", "HSE06 single point with band energies (12 atoms, 25 k-points, bands at 4 k-points): 18 s on 16 vCPUs (Intel Xeon).", "r²SCAN+SOC single point with band energies (12 atoms, 32 k-points, with a search for the band edges over many further k-points): 10 s on 16 vCPUs (Intel Xeon).", "r²SCAN+SOC single point with independent-particle optics (12 atoms, 81 k-points, 2,187-point k-mesh for the optics, 196 bands): 8.1 min on 16 vCPUs (Intel Xeon).", "r²SCAN single point with independent-particle optics (12 atoms, 81 k-points, 2,187-point k-mesh for the optics, 98 bands): 57 s on 16 vCPUs (Intel Xeon).", "r²SCAN single point with independent-particle optics (12 atoms, 64 k-points, 98 bands, k·p interpolation between the k-points): 43 s on 4 vCPUs (Intel Xeon).", "Together these used 2.7 vCPU-hours."]}}